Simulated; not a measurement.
{"formula": "RaAg2GeS4", "space_group": "I-42m", "property": "refractive index and optical absorption", "method": {"name": "r²SCAN by independent particles, moved to HSE06's gap, without excitons, local fields, phonons or spin–orbit coupling", "program": "dft", "known_error": "In our tests on 54 crystals with direct gaps over 1.2 eV, it missed the refractive index measured below the gap by 3% on average, while Abbe numbers were about a quarter too high, and absorption near the edge was often only half the measured."}, "notes": ["The onsets share the error of HSE06's gap. In our tests on 80 compounds of Cu or Ag, HSE06 missed the measured gap by 0.35 eV on average, and was usually too narrow.", "Coordinates of k are in the reciprocal axes of the conventional cell.", "The remaining notes are on the crystal's structure and ground state.", "Nearly all the compounds of Ra from which the hull is built are copies of like elements' compounds, so a missing competing phase is likelier than usual.", "r²SCAN puts Cu's and Ag's filled d levels too high, so such a compound's gap is typically 0.6 to 1.1 eV too narrow, and can close."], "values": {"refractive_index_at_long_wavelengths": 2.38, "electronic_permittivity": 5.68, "refractive_index_at_589_nm": 2.53, "refractive_index_at_589_nm_by_polarisation": {"across c": 2.59, "along c": 2.4}, "birefringence_at_long_wavelengths": 0.157, "birefringence_at_589_nm": 0.189, "abbe_number": null, "onset_of_direct_absorption_at_1_per_μm_eV": 2.83, "onset_above_band_gap_eV": 1.12, "onset_of_direct_absorption_at_10_per_μm_eV": 3.42, "direct_absorption_at_589_nm_per_μm": 0, "efficiency_of_an_ideal_solar_cell_0.5_μm_thick_by_direct_absorption_percent": 3.8}, "structure": {"cell": {"a": 6.841, "c": 8.367}, "sites": [["Ag", "4d", 0, 0.5, 0.25], ["Ra", "2a", 0, 0, 0], ["Ge", "2b", 0, 0, 0.5], ["S", "8i", 0.1874, 0.1874, 0.3467]], "relaxed_in": "r²SCAN", "starting_structure": "a calculated one, made by putting other elements into a structure from the Materials Project or the Crystallography Open Database, with its cell estimated from like compounds, by learned potentials and a fit to DFT's volumes"}, "ground_state": {"method": "r²SCAN", "program": "dft", "energy_above_hull_meV_per_atom": 0, "magnetic_order": "none"}, "notes_on_the_results": {"notes": ["Every transition is moved up by 0.67 eV, which makes the least direct gap 2.38 eV, as in HSE06. The band gap in HSE06 is 1.71 eV, and without phonons nothing is absorbed between the two.", "The transition across r²SCAN's least direct gap, at the zone-boundary point k = (0, 0, 1), is forbidden or nearly so: its Kane energy 2|p|²/m is under 0.01 eV. The first transition at that point whose mean Kane energy is 1 eV or more lies 1.98 eV higher.", "Direct absorption that is under 1 per μm, but can still matter in a thick piece, begins at the least direct gap of 2.38 eV.", "Some polarisation reaches 1 per μm at 2.73 eV, and at 3.04 eV all of them do, a spread of 0.31 eV. By axis, it is first reached at 3.04 eV across c and 2.73 eV along c.", "Up to 9 eV, the mean ε₂, smoothed by 0.1 eV, has peaks of 6.6 at 4.7 eV, 7.0 at 6.3 eV and 7.6 at 7.1 eV.", "The mean index rises by 0.1363 from 656 to 486 nm, for an Abbe number of 11.2, which doesn't count, since the crystal absorbs at or near those wavelengths.", "Sunlight (AM1.5G) offers 22.3 mA/cm² above the band gap of 1.71 eV, of which a film 500 nm thick on a mirror, with no reflection at its front, absorbs 3.0 by direct transitions. With only the radiative loss of a perfect absorber with that gap, a film's efficiency would be 3.8%. With so indirect a gap a real film also absorbs with a phonon's help, as silicon does, and could be far more efficient."]}, "run_times": {"this_property": ["HSE06 single point with band energies (8 atoms, 5×5×5 k-mesh, bands at 3 k-points): 33 s on 16 vCPUs (AMD EPYC).", "r²SCAN single point with independent-particle optics, 2 runs (8 atoms, 5×5×5 k-mesh): 18 s (1 k-point for the optics, 20 empty bands) and 2.0 min (42 empty bands, k·p interpolation between the k-points) on 4 vCPUs (Intel Xeon).", "Together these used 18 vCPU-minutes."]}}